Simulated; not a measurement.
{"film": "Mo", "face": "Mo(111)", "precursor": "Mo(N(CH3)2)4", "co_reactants": ["NH3"], "about": "A calculated cycle of thermal atomic layer deposition (ALD), in growth on one face of the film itself, so it says nothing of nucleation on another material. Its values are calculated, and use a measurement only where they say so. The precursor and the process may never have been tried, and volatility wasn't calculated. * marks an adsorbed species, (g) a gas and (s) a solid. Formulas show which atoms are joined, and no multiple bonds.", "caveat": "In rev-vdW-DF2's tests of this slab with Cl, CO and an adatom, a finer k-mesh than the energies' moved an energy of adsorption by up to 0.03 eV (1.5%), a wider cell (where the site was the same) by 0.010 eV (0.6%), and more held layers by 0.06 eV (3.7%), where the percentages are of those energies' mean size.", "series": ["Thermal ALD on Mo(111) with NH3, in which the metal's precursor changes", "Thermal ALD on Mo(111) from Mo(N(CH3)2)4, in which the co-reactant changes", "Thermal ALD from Mo(N(CH3)2)4 and NH3, in which the film or its face changes"], "conditions": "Mo(N(CH3)2)4 at 10 Pa for 2 s, then NH3 at 100 Pa for 10 s, each followed by 5 s in vacuum.", "method": {"slab": "The slab was cut from the crystal at rev-vdW-DF2's lattice (a = 3.149 Å), and is 9.7 Å thick, with its lowest 50% of atoms held. In rev-vdW-DF2 its surface energy is 8% above that of the lowest face that was tried, (110).", "dft": "Plane-wave PAW DFT in our DFT code. Each adsorbed fragment and each step was calculated alone on a slab about 11 to 14 Å wide. Learned potentials proposed poses and paths, and rev-vdW-DF2 gave the structures and the adsorbates' harmonic vibrations. r²SCAN+rVV10, optB88-vdW and RPBE are single points on those. optB88-vdW is close kin to rev-vdW-DF2, so their agreement shows little. RPBE has no dispersion, and can leave a molecule unbound on those structures, which acts as a false barrier to its landing, so its kinetics means little for bulky precursors.", "network": "The steps were listed by rule: the loss of each ligand, the scissions of small fragments, chosen transfers of H and of ligands, and the ways to volatile products. A step outside that list may be faster. A metal complex or silane that any of our cycles doses is taken only in the pose in which it lands, even where a step makes it on the face. Some have a form that is lower by 0.2 to about 2 eV, so such a step can be far too slow. A larger ligand breaks down only by the one or two routes that a rough search with the learned potential PET-MAD found easiest, and takes H in one order. That choice matters: for one Ru precursor, adding other cycles' carbon fragments cut the growth 7 to 600 times, and the precursor's own deposition thousands of times.", "rates": "Harmonic transition-state theory, on the adsorbates' own modes less a saddle's lowest, with those under 50 cm⁻¹ raised to that, and ideal gases with their full entropy. There's no tunnelling, and equivalent paths count once. Diffusion and a molecule's landing in its adsorbed state are assumed to have no barrier. An atom joins or leaves a solid, with no barrier, as a bare adatom. On a flat face a lone one usually lies well above the solid, so the last ligand may leave more easily at a real step or island. A metal atom can also do so with one of the face's O, as at a kink, and in a further run with one halogen. Either can give etching, which may or may not be real. Where DFT's layers of a compound film's own elements, or of Al or Zn, gather into islands, atoms also pass straight between those and the solids, which can speed etching as well as growth, though a step's values are a lone adatom's. Other atoms first have to leave theirs.", "simulation": "Our own mean-field rate equations, with 15 sites a nm² and nothing fitted to measurements, ran from the clean face for up to 100 cycles. Residues can go on building up for thousands, so even a growth that isn't marked as still changing may later fall, or stop. By-products never return, one with a metal, Si or B but no C or H leaves no faster than its vapour pressure in that functional allows (where it isn't also a reactant, and the calculated solids and 100 Pa of O2 can make it up; RPBE's is often many powers of ten above the others', and can give false etching), and the face keeps its structure. In a cycle, residues stay on top and block the face, and a solid that their chemical potentials favour is only noted. The precursor was also run by itself, on the steps that all its cycles on this face share, and once more with its metal's carbides, nitrides, oxides and phosphides free to grow and one atomic layer of the film within reach. Any carbon of its own can also become graphite, with no barrier, in a third such run, and in no other. In those three its own O, and its N except on a nitride, are crowded as its other fragments are. No other solid has a surface of its own, so the model can miss the growth of an oxide that ends a real window. The cycles ended sooner only where they repeated exactly, or were very slow to integrate. Any others are marked as still changing if their deposit varied by over 5% plus 0.005 atoms a nm² in the last 30, unless they swing. A swing's mean can depend on the time steps. Bare foreign adatoms that are under 1e-20 a site name no solid, unless the face also holds islands of them, or bare carbon chains.", "crowding": "A fragment's binding weakens as in DFT's layers of it, or of one with the same two or more atoms other than H, and steeply beyond the densest, which a small cell can make too sharp for a large ligand. Any other, and NH3, is raised by the layer's spreading pressure times its van der Waals footprint, and if it's volatile by at most its binding. Any attraction in DFT's layers is left out, unless single atoms gather into islands. A gas with a calculated vapour pressure counts as volatile above 1e-4 Pa, a sharp switch that can itself start or stop the growth. Only this cycle's own layers lend their curves, so another cycle on this face may crowd the same fragment differently. A molecule that may lie on top of the layer takes almost no room, so one that evaporates slowly can pile up past a layer. A metal complex's saddle is raised as its reactants are, and any other by the mean of its two sides. There are no hydrogen bonds between unlike species, so NH3 and H2O are hindered too much. In 5678 of our rev-vdW-DF2 calculations of a fragment or a saddle in a layer of another, made after this rule was chosen, the mean rise was 0.52 eV, and 0.80 eV by this rule, whose mean error was 0.50 eV (77% of the rises' mean size). 40% of those layers were of O, CO, Cl or F, and 75% on pure metals. A full layer can jam, since a step's products need their whole size in it, which can give a false lack of growth. Growth can be very sensitive to those sizes: making one residue 7% smaller cut one cycle's a hundredfold, and giving fragments that differ only in H their own sizes, in place of one, moved some onsets by over 200 K, in several functionals alike. The model also assumes that H crowds only H, that bare metal atoms crowd only each other, that a co-reactant's own O, N, halogen, Si, B, Al or Zn species crowd only each other (but for O beside a halide or oxide precursor), and that all the rest crowd each other. In DFT's layers those groups do crowd each other. The assumption stands in for a real layer's defects and for reactions on top of it, so the groups' amounts can add up to more than a real face holds. One further run has a single group. Where a layer was calculated in two cells, and its lone fragment binds more strongly in the wider one than in the narrower, that gain is left out, as is any smaller repulsion."}, "checks_against_measurements": ["This model missed our pass mark against published processes (70% of each outcome right, and temperatures within 50 K, better than guessing their median and 75% in order). So did an earlier version, whose cases guided its changes. It ran at its own doses, on flat faces, and is fitted to no case, but wasn't built blind to any. Growth counted, self-limited or not, at any temperature that the paper tried, unless one foreign solid stayed favoured. The figures are rev-vdW-DF2's. Its new cases are too few for a pass. Of 6 processes that grew the metal, it grew it in 3, but all of those are just old cases with one more dose. In 6 that grew an oxide or a nitride, it grew no metal, but nothing else either. For 7 precursors, its temperatures of decomposition were a mean 219 K from the published ones (42% of the absolute temperature; +162 K with its sign), or 120 K (23%; +40 K) if their carbon can become graphite, against 85 K for guessing their median. Many of the published ones are only upper bounds, and one is disputed. On the old cases, which are no test of the changes, it grew the metal in 19 of the 24 that did (RPBE in 4, and rev-vdW-DF2 in 2 if every adsorbate crowds every other), and wrongly in 3 of the 11 that didn't. It was off by 78 K (16%; +58 K) in 18 lowest reported temperatures of growth, against 47 K for guessing, and by 267 K (50%; +255 K) in 8 of decomposition, or 126 K (24%; +37 K) with graphite, against 86 K. Temperatures outside 50 to 650 °C count as those ends, and without graphite 9 of the 15 precursors didn't decompose below 650 °C. Most of the processes that grew the metal burn the ligands of Ru, Rh or Ir, and none confirms the model's growth from a chloride, or of a silicide or an aluminide.", "The model also missed our pass mark on published processes for Co, Cu, Ni, Pt, W and four nitrides, with no silicide or aluminide among them. They were listed beforehand, but the model was then changed after runs on closely related cycles, and a few weren't calculated. In rev-vdW-DF2 it grew the metal in 13 of 15 that did (7 if every adsorbate crowds every other, and 4 in RPBE), though two of those were only a Cu precursor's own decomposition. The count stayed at 13 until more of nitrogen's steps were added, which made it 14, but that came after these results had been seen, so the gain is no test. It grew the metal in just 2 of 12 more that had been set aside as poorer tests. It grew a conducting nitride in 2 of 10 that did, and only from 450 °C. Of 28 that gave an oxide, another nitride or nothing, it wrongly grew the conductor in 11 (4 with that crowding), and nothing in 14. With O₂ or O₃ as the only co-reactant, all 12 processes of Co, Cu, Ni and W really gave oxides, but it gave the metal in 7. It was off by a mean 122 K (23% of the absolute temperature; +89 K with its sign) in 11 lowest reported temperatures of growth, most of all on the nitrides, against 79 K for guessing their median. In 11 temperatures of decomposition, many only bounds and none on Cu or Ni, it was off by 264 K (51%; +264 K), or 135 K (26%; +84 K) with graphite, against 66 K. Those figures count as 650 °C the 2 that didn't grow below that, and the 7 that didn't decompose (1 with graphite).", "Against the tabulated enthalpies of 26 whole reactions of 12 precursors (halides, carbonyls and RuO₄), for each molecule of precursor, the mean absolute error was 1.57 eV (47% of the mean size) in rev-vdW-DF2, 1.59 (47%) in r²SCAN+rVV10, 1.94 (57%) in optB88-vdW and 1.76 (52%) in RPBE. Every one was too far uphill in every method, so the methods' spread doesn't show this error. VASP repeated three of them in all but RPBE, and was a further 0.05 to 0.36 eV uphill (2% to 13% of the error). In rev-vdW-DF2, 93 differences between them of over 0.3 eV (5.1 on average) were 15% off, and 95% had the right sign. So rev-vdW-DF2 missed our pass mark (0.5 eV and 15%). For 3 that burn two precursors' ligands, the mean absolute error was 5.53 eV (8.9% of the mean size) in rev-vdW-DF2, 4.46 (7.1%) in r²SCAN+rVV10, 5.67 (9.1%) in optB88-vdW and 4.88 (7.8%) in RPBE. So rev-vdW-DF2 missed our pass mark (the same).", "Against 15 barriers of small molecules on Ru, Rh, Ir and NiAl, derived from measurements (three are those of functionals that match molecular beams, one of them RPBE), the mean absolute error was 0.41 eV (46% of the mean size) in rev-vdW-DF2, 0.50 (55%) in r²SCAN+rVV10, 0.35 (39%) in optB88-vdW and 0.16 (18%) in RPBE. On average rev-vdW-DF2 put the 7 from the gas 0.56 eV (77%) too low, the 5 splittings on the surface 0.29 eV (31%) too low and the 3 recombinations 0.28 eV (22%) too high. In rev-vdW-DF2, 29 differences between them of over 0.2 eV (0.87 on average) were 58% off, and 86% had the right sign. So rev-vdW-DF2 missed our pass mark (0.2 eV and 25%, with differences under 50% off and 85% right in sign). RPBE met it. Trends between faces are barely tested. No measured case had a halogen, a precursor or a large ligand, or was on Mo or a silicide.", "Against 9 binding energies of H, O and small molecules on Ru, Rh and Ir, derived from measurements, the mean absolute error was 0.33 eV (29% of the mean size) in rev-vdW-DF2, 0.49 (43%) in r²SCAN+rVV10, 0.33 (29%) in optB88-vdW and 0.29 (25%) in RPBE. In rev-vdW-DF2, all of them were too strong. RPBE's error is mostly that of NH₃ and two alkanes, which it binds too weakly or not at all. In rev-vdW-DF2, 7 differences between them of over 0.2 eV (0.61 on average) were 25% off, and 100% had the right sign. So rev-vdW-DF2 missed our pass mark (0.2 eV and 25%, with differences under 50% off and 85% right in sign). Trends between faces are barely tested. No measured case had a halogen, a precursor or a large ligand, or was on Mo or a compound."], "this_network": {"fragments": 54, "steps": {"with a saddle": 95, "left out for want of a value": 1}, "layers": 12, "left_out": ["Mo(N(CH3)2)4* + H* → Mo(N(CH3)2)3* + HN(CH3)2*"]}, "how_steps_are_given": "Each functional's list is the reaction energy and the barrier (electronic, in eV), and log10 of the rate constant per second at 200, 300 and 400 °C. All are for the bare face, and count from reactants that lie apart, so crowding changes them. A rate is the constant times each reactant's coverage, and a landing's is for one site at its dose's pressure. The bonds and the prefactor are rev-vdW-DF2's, and the prefactor goes with the electronic barrier at 300 °C. The lists of fastest steps rank only scissions, chosen transfers and desorption, and not additions or most other reverse steps, which may be faster.", "cycle": {"simulation": "rev-vdW-DF2's at 400 °C", "outcome": "no growth of Mo, with solid MoC favoured", "route": "A closed route for one unit of film, which doesn't run at any useful rate. It's pieced together from the commonest steps in any of that simulation's cycles, with a preference for taking up a co-reactant and for ordinary by-products.", "net": {"reaction": "Mo(N(CH3)2)4(g) + 8/3 NH3(g) → Mo(s) + 10/3 N2(g) + 8 CH4(g)", "electronic energy, and free energy at 200, 300 and 400 °C with each gas at 1 bar, in eV": {"rev-vdW-DF2": [-3.58, -9.31, -10.35, -11.38], "r²SCAN+rVV10": [-3.61, -9.33, -10.37, -11.4], "optB88-vdW": [-3.68, -9.4, -10.44, -11.47], "RPBE": [-5.57, -11.29, -12.33, -13.36]}, "agreement": "The functionals agree on the sign at 300 °C, where they differ by up to 1.98 eV, or 18% of its mean size.", "by_other_methods": {"about": "Enthalpy at 298 K, partly from measurement. The gases and the solid's free atoms are in each method, in Gaussians, with rev-vdW-DF2's vibrations. The atoms condense by their elements' measured enthalpies of sublimation (CRC Handbook, 2000), and a compound forms from its elements in rev-vdW-DF2. It has no spin–orbit coupling, whose lowering of a heavy atom would put deposition further downhill. No rate or simulation uses it. Against the tabulated enthalpies of 12 reductions of gaseous halides and oxides by H₂, the mean absolute error was 0.46 eV (20% of the mean size) in ωB97M-V, 0.55 (23%) in ωB97M(2) and 0.35 (15%) in CCSD(T). So ωB97M-V missed our pass mark (0.5 eV and 15%). On the 26 reactions by which the slabs' methods were checked, the mean absolute error was 0.72 eV (21% of the mean size) in ωB97M-V, 0.85 (25%) in ωB97M(2) and 0.32 (9.4%) in CCSD(T). On the 3 that burn ligands, the mean absolute error was 1.68 eV (2.7% of the mean size) in ωB97M-V, 1.68 (2.7%) in ωB97M(2) and 0.32 (2.1%) in CCSD(T) (on the 1 that gave a value). No scored case had Rh or Ir.", "enthalpy_at_25_°C_eV": {"CCSD(T)": -6.27, "ωB97M-V": -6.03, "ωB97M(2)": -6.09}}}, "doses": [{"dose": "Mo(N(CH3)2)4", "sum": "Mo(N(CH3)2)4(g) → Mo(s) + 6 CH4(g) + C2* + 4 N*", "steps": [{"step": "Mo(N(CH3)2)4(g) → Mo(N(CH3)2)4*", "rev-vdW-DF2": [-3.58, 0.0, 3.7, 3.6, 3.6], "r²SCAN+rVV10": [-4.0, 0.0, 3.7, 3.6, 3.6], "optB88-vdW": [-3.58, 0.0, 3.7, 3.6, 3.6], "RPBE": [-0.41, 0.0, -1.1, -1.6, -2.0]}, {"step": "Mo(N(CH3)2)4* → Mo(N(CH3)2)3* + N(CH3)2*", "rev-vdW-DF2": [-3.11, 0.01, 12.4, 12.4, 12.5], "r²SCAN+rVV10": [-3.28, 0.02, 12.3, 12.4, 12.4], "optB88-vdW": [-3.07, 0.0, 12.5, 12.6, 12.6], "RPBE": [-3.34, 0.0, 12.9, 12.9, 12.8], "bonds_at_the_saddle": "Mo–N 2.57 Å", "log10_prefactor": 12.6}, {"step": "Mo(N(CH3)2)3* → Mo(N(CH3)2)2* + N(CH3)2*", "rev-vdW-DF2": [-0.51, 0.08, 12.1, 12.3, 12.3], "r²SCAN+rVV10": [-0.63, 0.09, 12.0, 12.1, 12.3], "optB88-vdW": [-0.45, 0.07, 12.2, 12.4, 12.4], "RPBE": [-0.52, 0.0, 13.0, 13.0, 13.0], "bonds_at_the_saddle": "Mo–N 2.74 Å", "log10_prefactor": 13.0}, {"step": "Mo(N(CH3)2)2* → Mo(CH3NCH2)(N(CH3)2)* + H*", "rev-vdW-DF2": [-0.17, 0.47, 9.4, 10.0, 10.5], "r²SCAN+rVV10": [-0.28, 0.49, 9.1, 9.8, 10.3], "optB88-vdW": [-0.06, 0.55, 8.6, 9.3, 9.9], "RPBE": [0.01, 0.57, 8.3, 9.1, 9.7], "bonds_at_the_saddle": "C–H 1.57 Å", "log10_prefactor": 14.1}, {"step": "Mo(CH3NCH2)(N(CH3)2)* → Mo(N(CH3)2)* + CH3NCH2*", "rev-vdW-DF2": [-0.05, 0.63, 6.5, 7.7, 8.6], "r²SCAN+rVV10": [-0.04, 0.69, 5.9, 7.2, 8.2], "optB88-vdW": [-0.08, 0.55, 7.3, 8.4, 9.2], "RPBE": [-0.04, 0.48, 8.2, 9.1, 9.8], "bonds_at_the_saddle": "Mo–N 2.76 Å", "log10_prefactor": 13.3}, {"step": "Mo(N(CH3)2)* → Mo(CH3NCH2)* + H*", "rev-vdW-DF2": [-0.02, 0.55, 8.1, 8.9, 9.5], "r²SCAN+rVV10": [-0.1, 0.54, 8.2, 9.0, 9.6], "optB88-vdW": [0.04, 0.63, 7.2, 8.2, 8.9], "RPBE": [0.2, 0.62, 7.4, 8.3, 9.0], "bonds_at_the_saddle": "C–H 1.56 Å", "log10_prefactor": 13.8}, {"step": "Mo(CH3NCH2)* → Mo* + CH3NCH2*", "rev-vdW-DF2": [-0.06, 0.65, 6.1, 7.4, 8.3], "r²SCAN+rVV10": [-0.03, 0.71, 5.5, 6.8, 7.8], "optB88-vdW": [-0.06, 0.61, 6.5, 7.7, 8.5], "RPBE": [0.01, 0.52, 7.5, 8.5, 9.2], "bonds_at_the_saddle": "Mo–N 2.76 Å", "log10_prefactor": 13.1}, {"step": "N(CH3)2* → CH3NCH2* + H*", "times": "2", "rev-vdW-DF2": [-0.3, 0.61, 7.2, 8.2, 8.8], "r²SCAN+rVV10": [-0.33, 0.66, 6.7, 7.7, 8.5], "optB88-vdW": [-0.26, 0.68, 6.5, 7.6, 8.4], "RPBE": [-0.24, 0.64, 6.9, 7.9, 8.6], "bonds_at_the_saddle": "C–H 1.55 Å", "log10_prefactor": 13.6}, {"step": "CH3NCH2* → CH3NCH* + H*", "times": "4", "rev-vdW-DF2": [-0.12, 0.51, 9.1, 9.9, 10.4], "r²SCAN+rVV10": [-0.21, 0.52, 9.0, 9.8, 10.3], "optB88-vdW": [-0.04, 0.55, 8.7, 9.5, 10.1], "RPBE": [0.03, 0.49, 9.3, 10.1, 10.5], "bonds_at_the_saddle": "C–H 1.62 Å", "log10_prefactor": 14.3}, {"step": "CH3NCH* → CH3NC* + H*", "times": "4", "rev-vdW-DF2": [-0.39, 0.32, 10.4, 10.8, 11.1], "r²SCAN+rVV10": [-0.42, 0.34, 10.2, 10.7, 11.0], "optB88-vdW": [-0.38, 0.37, 9.9, 10.4, 10.8], "RPBE": [-0.42, 0.34, 10.2, 10.7, 11.0], "bonds_at_the_saddle": "C–H 1.44 Å", "log10_prefactor": 13.7}, {"step": "CH3NC* → CH2NC* + H*", "times": "4", "rev-vdW-DF2": [-0.07, 0.69, 6.4, 7.5, 8.2], "r²SCAN+rVV10": [-0.15, 0.68, 6.6, 7.6, 8.3], "optB88-vdW": [-0.03, 0.78, 5.5, 6.7, 7.6], "RPBE": [0.06, 0.85, 4.8, 6.1, 7.1], "bonds_at_the_saddle": "C–H 1.49 Å", "log10_prefactor": 13.6}, {"step": "CH2NC* → CHNC* + H*", "times": "4", "rev-vdW-DF2": [-0.32, 0.39, 10.1, 10.6, 10.9], "r²SCAN+rVV10": [-0.38, 0.38, 10.1, 10.6, 11.0], "optB88-vdW": [-0.3, 0.44, 9.6, 10.1, 10.6], "RPBE": [-0.4, 0.35, 10.5, 10.9, 11.2], "bonds_at_the_saddle": "C–H 1.51 Å", "log10_prefactor": 14.0}, {"step": "CHNC* → CN* + CH*", "times": "4", "rev-vdW-DF2": [-0.98, 0.66, 6.6, 7.7, 8.6], "r²SCAN+rVV10": [-1.08, 0.63, 6.9, 8.0, 8.8], "optB88-vdW": [-0.92, 0.7, 6.1, 7.3, 8.2], "RPBE": [-0.73, 0.83, 4.8, 6.2, 7.3], "bonds_at_the_saddle": "N–C 1.79 Å", "log10_prefactor": 13.5}, {"step": "CN* → C* + N*", "times": "4", "rev-vdW-DF2": [-0.18, 0.78, 5.0, 6.4, 7.4], "r²SCAN+rVV10": [-0.16, 0.86, 4.1, 5.7, 6.8], "optB88-vdW": [-0.2, 0.79, 5.0, 6.4, 7.4], "RPBE": [-0.17, 0.79, 4.9, 6.3, 7.3], "bonds_at_the_saddle": "C–N 1.98 Å", "log10_prefactor": 13.3}, {"step": "C* + H* → CH*", "times": "2", "rev-vdW-DF2": [-0.03, 0.75, 5.6, 7.0, 7.9], "r²SCAN+rVV10": [0.04, 0.82, 4.9, 6.4, 7.4], "optB88-vdW": [-0.02, 0.82, 4.9, 6.4, 7.4], "RPBE": [0.0, 0.77, 5.4, 6.8, 7.8], "bonds_at_the_saddle": "C–H 1.49 Å", "log10_prefactor": 13.6}, {"step": "CH* + H* → CH2*", "times": "6", "rev-vdW-DF2": [0.5, 0.77, 4.8, 6.3, 7.2], "r²SCAN+rVV10": [0.56, 0.82, 4.3, 5.8, 6.9], "optB88-vdW": [0.43, 0.84, 4.1, 5.6, 6.7], "RPBE": [0.35, 0.78, 4.7, 6.1, 7.1], "bonds_at_the_saddle": "C–H 1.43 Å", "log10_prefactor": 13.0}, {"step": "CH2* + H* → CH3*", "times": "6", "rev-vdW-DF2": [0.08, 0.78, 4.5, 5.9, 6.9], "r²SCAN+rVV10": [0.08, 0.85, 3.8, 5.3, 6.4], "optB88-vdW": [0.07, 0.83, 3.9, 5.4, 6.5], "RPBE": [0.05, 0.82, 4.0, 5.5, 6.6], "bonds_at_the_saddle": "C–H 1.61 Å", "log10_prefactor": 12.8}, {"step": "CH3* + H* → CH4*", "times": "6", "rev-vdW-DF2": [0.36, 1.0, 3.0, 5.0, 6.3], "r²SCAN+rVV10": [0.49, 1.17, 1.3, 3.5, 5.1], "optB88-vdW": [0.31, 1.01, 3.0, 4.9, 6.3], "RPBE": [0.09, 0.86, 4.6, 6.2, 7.4], "bonds_at_the_saddle": "C–H 1.59 Å", "log10_prefactor": 13.8}, {"step": "CH4* → CH4(g)", "times": "6", "rev-vdW-DF2": [0.18, 0.18, 11.3, 11.5, 11.6], "r²SCAN+rVV10": [0.27, 0.27, 10.4, 10.7, 10.9], "optB88-vdW": [0.2, 0.2, 11.1, 11.3, 11.4], "RPBE": [-0.12, 0.0, 13.0, 13.1, 13.1], "log10_prefactor": 13.1}, {"step": "2 C* → C2*", "rev-vdW-DF2": [-0.78, 1.27, -0.8, 1.6, 3.3], "r²SCAN+rVV10": [-0.82, 1.28, -0.8, 1.6, 3.2], "optB88-vdW": [-0.76, 1.18, 0.2, 2.4, 4.0], "RPBE": [-0.76, 1.16, 0.5, 2.6, 4.2], "bonds_at_the_saddle": "C–C 3.21 Å", "log10_prefactor": 12.8}, {"step": "Mo* → Mo(s)", "reaction_energy_eV": {"rev-vdW-DF2": -0.21, "r²SCAN+rVV10": -0.24, "optB88-vdW": -0.19, "RPBE": -0.17}}]}, {"dose": "NH3", "sum": "8/3 NH3(g) + C2* + 4 N* → 10/3 N2(g) + 2 CH4(g)", "steps": [{"step": "NH3(g) → NH3*", "times": "8/3", "rev-vdW-DF2": [-1.09, 0.0, 5.3, 5.2, 5.2], "r²SCAN+rVV10": [-1.2, 0.0, 5.3, 5.2, 5.2], "optB88-vdW": [-1.09, 0.0, 5.3, 5.2, 5.2], "RPBE": [-0.68, 0.0, 5.3, 5.2, 5.2]}, {"step": "C2* → 2 C*", "rev-vdW-DF2": [0.78, 2.05, -8.8, -5.0, -2.3], "r²SCAN+rVV10": [0.82, 2.1, -9.3, -5.4, -2.7], "optB88-vdW": [0.76, 1.94, -7.6, -4.0, -1.5], "RPBE": [0.76, 1.92, -7.4, -3.8, -1.3], "bonds_at_the_saddle": "C–C 3.21 Å", "log10_prefactor": 13.1}, {"step": "NH3* → NH2* + H*", "times": "8/3", "rev-vdW-DF2": [-0.69, 0.8, 5.3, 6.5, 7.3], "r²SCAN+rVV10": [-0.8, 0.83, 4.9, 6.2, 7.1], "optB88-vdW": [-0.7, 0.84, 4.9, 6.2, 7.0], "RPBE": [-0.55, 0.96, 3.6, 5.0, 6.1], "bonds_at_the_saddle": "N–H 1.39 Å", "log10_prefactor": 13.5}, {"step": "NH2* → NH* + H*", "times": "8/3", "rev-vdW-DF2": [-0.28, 1.0, 4.3, 5.8, 6.8], "r²SCAN+rVV10": [-0.28, 1.1, 3.2, 4.9, 6.1], "optB88-vdW": [-0.22, 1.07, 3.4, 5.1, 6.3], "RPBE": [-0.03, 1.14, 2.8, 4.5, 5.8], "bonds_at_the_saddle": "N–H 1.50 Å", "log10_prefactor": 14.5}, {"step": "NH* → H* + N*", "times": "8/3", "rev-vdW-DF2": [-0.36, 0.77, 6.6, 7.8, 8.6], "r²SCAN+rVV10": [-0.41, 0.8, 6.4, 7.6, 8.5], "optB88-vdW": [-0.37, 0.84, 6.0, 7.3, 8.2], "RPBE": [-0.4, 0.75, 6.9, 8.0, 8.8], "bonds_at_the_saddle": "N–H 1.36 Å", "log10_prefactor": 14.6}, {"step": "C* + H* → CH*", "times": "2", "values": "as above"}, {"step": "CH* + H* → CH2*", "times": "2", "values": "as above"}, {"step": "CH2* + H* → CH3*", "times": "2", "values": "as above"}, {"step": "CH3* + H* → CH4*", "times": "2", "values": "as above"}, {"step": "CH4* → CH4(g)", "times": "2", "values": "as above"}, {"step": "2 N* → N2*", "times": "10/3", "rev-vdW-DF2": [1.75, 1.91, -6.9, -3.4, -0.9], "r²SCAN+rVV10": [1.78, 1.98, -7.8, -4.1, -1.5], "optB88-vdW": [1.78, 1.94, -7.2, -3.7, -1.1], "RPBE": [1.71, 1.89, -6.8, -3.3, -0.8], "bonds_at_the_saddle": "N–N 1.68 Å", "log10_prefactor": 13.3}, {"step": "N2* → N2(g)", "times": "10/3", "rev-vdW-DF2": [1.41, 1.41, 1.6, 4.1, 5.9], "r²SCAN+rVV10": [1.54, 1.54, 0.1, 2.9, 4.9], "optB88-vdW": [1.26, 1.26, 3.2, 5.4, 7.0], "RPBE": [0.43, 0.43, 12.0, 12.7, 13.1], "log10_prefactor": 16.5}]}]}, "competing_reactions": {"fastest_steps_of_each_reactant_and_ligand": {"Mo(N(CH3)2)4*": [{"step": "Mo(N(CH3)2)4* → Mo(N(CH3)2)3* + N(CH3)2*", "values": "as above"}, {"step": "Mo(N(CH3)2)4* → Mo(CH3NCH2)(N(CH3)2)3* + H*", "rev-vdW-DF2": [-1.06, 0.31, 11.3, 11.5, 11.7], "r²SCAN+rVV10": [-1.22, 0.33, 11.1, 11.4, 11.5], "optB88-vdW": [-0.95, 0.33, 11.2, 11.4, 11.6], "RPBE": [-0.78, 0.28, 11.7, 11.8, 11.9], "bonds_at_the_saddle": "C–H 1.52 Å", "log10_prefactor": 14.3}, {"step": "Mo(N(CH3)2)4* → Mo(N(CH3)2)4(g)", "rev-vdW-DF2": [3.58, 3.58, -16.0, -9.5, -4.9], "r²SCAN+rVV10": [4.0, 4.0, -20.5, -13.2, -8.1], "optB88-vdW": [3.58, 3.58, -16.0, -9.5, -4.9], "RPBE": [0.41, 0.41, 13.0, 13.1, 13.1], "log10_prefactor": 22.0}], "NH3*": [{"step": "NH3* + N* → NH2* + NH*", "rev-vdW-DF2": [-0.32, 0.49, 8.3, 8.9, 9.4], "r²SCAN+rVV10": [-0.39, 0.53, 7.9, 8.6, 9.1], "optB88-vdW": [-0.33, 0.5, 8.2, 8.8, 9.3], "RPBE": [-0.14, 0.64, 6.7, 7.6, 8.2], "bonds_at_the_saddle": "N–H 1.21 Å, N–H 1.47 Å", "log10_prefactor": 13.2}, {"step": "NH3* + NH* → 2 NH2*", "rev-vdW-DF2": [-0.41, 0.51, 8.0, 8.7, 9.2], "r²SCAN+rVV10": [-0.53, 0.51, 8.0, 8.7, 9.2], "optB88-vdW": [-0.48, 0.45, 8.6, 9.2, 9.6], "RPBE": [-0.51, 0.36, 9.6, 10.0, 10.3], "bonds_at_the_saddle": "N–H 1.33 Å, N–H 1.28 Å", "log10_prefactor": 13.2}, {"step": "N(CH3)2* + NH3* → HN(CH3)2* + NH2*", "rev-vdW-DF2": [-0.07, 0.7, 5.9, 7.0, 7.8], "r²SCAN+rVV10": [-0.04, 0.83, 4.5, 5.9, 6.8], "optB88-vdW": [-0.11, 0.66, 6.3, 7.4, 8.1], "RPBE": [-0.29, 0.51, 7.9, 8.7, 9.2], "bonds_at_the_saddle": "N–H 1.28 Å, N–H 1.35 Å", "log10_prefactor": 13.2}, {"step": "NH3* → NH2* + H*", "values": "as above"}, {"step": "NH3* → NH3(g)", "rev-vdW-DF2": [1.09, 1.09, 4.3, 6.1, 7.3], "r²SCAN+rVV10": [1.2, 1.2, 3.1, 5.1, 6.5], "optB88-vdW": [1.09, 1.09, 4.3, 6.1, 7.3], "RPBE": [0.68, 0.68, 8.6, 9.7, 10.4], "log10_prefactor": 15.7}], "N(CH3)2*": [{"step": "N(CH3)2* → CH3NCH2* + H*", "values": "as above"}, {"step": "N(CH3)2* + NH3* → HN(CH3)2* + NH2*", "values": "as above"}]}, "the_precursor_alone": {"about": "One dose and purge of the precursor on the clean face at 400 °C, in rev-vdW-DF2's simulation.", "gases_given_off_less_taken_up_per_nm2": {"H2(g)": 17, "N2(g)": 2.8, "Mo(N(CH3)2)4(g)": -1.5, "CH3NCH2(g)": 0.35}, "left_on_each_nm2": {"C2*": 5.7, "Mo*": 0.97, "N*": 0.13, "C*": 0.051}, "one_of_its_routes": "Mo(N(CH3)2)4(g) → Mo(s) + 12 H2(g) + 2 N2(g) + 4 C2*", "steps": [{"step": "Mo(N(CH3)2)4(g) → Mo(N(CH3)2)4*", "values": "as above"}, {"step": "Mo(N(CH3)2)4* → Mo(N(CH3)2)3* + N(CH3)2*", "values": "as above"}, {"step": "Mo(N(CH3)2)3* → Mo(N(CH3)2)2* + N(CH3)2*", "values": "as above"}, {"step": "Mo(N(CH3)2)2* → Mo(CH3NCH2)(N(CH3)2)* + H*", "values": "as above"}, {"step": "Mo(CH3NCH2)(N(CH3)2)* → Mo(N(CH3)2)* + CH3NCH2*", "values": "as above"}, {"step": "Mo(N(CH3)2)* → Mo(CH3NCH2)* + H*", "values": "as above"}, {"step": "Mo(CH3NCH2)* → Mo* + CH3NCH2*", "values": "as above"}, {"step": "N(CH3)2* → CH3NCH2* + H*", "times": "2", "values": "as above"}, {"step": "CH3NCH2* → CH3NCH* + H*", "times": "4", "values": "as above"}, {"step": "CH3NCH* → CH3NC* + H*", "times": "4", "values": "as above"}, {"step": "CH3NC* → CH2NC* + H*", "times": "4", "values": "as above"}, {"step": "CH2NC* → CHNC* + H*", "times": "4", "values": "as above"}, {"step": "CHNC* → CN* + CH*", "times": "4", "values": "as above"}, {"step": "CN* → C* + N*", "times": "4", "values": "as above"}, {"step": "CH* → C* + H*", "times": "4", "rev-vdW-DF2": [0.03, 0.78, 6.3, 7.5, 8.4], "r²SCAN+rVV10": [-0.04, 0.78, 6.2, 7.5, 8.4], "optB88-vdW": [0.02, 0.84, 5.6, 7.0, 7.9], "RPBE": [0.0, 0.78, 6.3, 7.5, 8.4], "bonds_at_the_saddle": "C–H 1.49 Å", "log10_prefactor": 14.4}, {"step": "2 C* → C2*", "times": "4", "values": "as above"}, {"step": "2 H* → H2*", "times": "12", "rev-vdW-DF2": [0.9, 1.0, 2.9, 4.7, 6.0], "r²SCAN+rVV10": [1.05, 1.12, 1.6, 3.7, 5.1], "optB88-vdW": [0.91, 1.03, 2.6, 4.5, 5.8], "RPBE": [0.9, 1.0, 2.9, 4.7, 6.0], "bonds_at_the_saddle": "H–H 1.21 Å", "log10_prefactor": 13.5}, {"step": "H2* → H2(g)", "times": "12", "rev-vdW-DF2": [0.22, 0.22, 12.4, 12.7, 12.9], "r²SCAN+rVV10": [0.3, 0.3, 11.6, 12.0, 12.3], "optB88-vdW": [0.19, 0.19, 12.8, 13.0, 13.1], "RPBE": [0.03, 0.03, 13.0, 13.1, 13.1], "log10_prefactor": 14.7}, {"step": "2 N* → N2*", "times": "2", "values": "as above"}, {"step": "N2* → N2(g)", "times": "2", "values": "as above"}, {"step": "Mo* → Mo(s)", "values": "as above"}]}, "by_thermodynamics": {"about": "Each reactant's most favourable overall reaction by itself or with the film, whatever its rate, among the calculated solids and this network's gases, by rev-vdW-DF2's free energy at 300 °C.", "Mo(N(CH3)2)4": {"reaction": "23 Mo(s) + Mo(N(CH3)2)4(g) → 8 Mo2C(s) + 4 Mo2N(s) + 12 H2(g)", "electronic energy, and free energy at 200, 300 and 400 °C with each gas at 1 bar, in eV": {"rev-vdW-DF2": [-6.61, -15.47, -16.73, -18.03], "r²SCAN+rVV10": [-4.98, -13.84, -15.09, -16.4], "optB88-vdW": [-6.14, -14.99, -16.25, -17.55], "RPBE": [-2.38, -11.24, -12.49, -13.79]}, "agreement": "The functionals agree on the sign at 300 °C, where they differ by up to 4.24 eV, or 28% of its mean size."}, "NH3": {"reaction": "2 Mo(s) + NH3(g) → Mo2N(s) + 3/2 H2(g)", "electronic energy, and free energy at 200, 300 and 400 °C with each gas at 1 bar, in eV": {"rev-vdW-DF2": [-0.29, -0.78, -0.82, -0.86], "r²SCAN+rVV10": [-0.12, -0.61, -0.64, -0.69], "optB88-vdW": [-0.35, -0.84, -0.88, -0.92], "RPBE": [0.37, -0.12, -0.16, -0.2]}, "agreement": "The functionals agree on the sign at 300 °C, where they differ by up to 0.72 eV, or 115% of its mean size."}}, "decomposition_in_the_gas": {"method": "Single points in Gaussian bases in our DFT code, on PBE0-D3(BJ) structures, for the single steps that a search with the learned potential OrbMol-v2 found likeliest. Saddles have transition-state theory's rates, and bonds that break without one a ceiling, from rejoining at every collision. The rates are for 10 Pa of the vapour in 100 Pa of N2, and are forward ones alone, so less is lost where the products rejoin. Surfaces, chains and routes of several steps aren't counted, and can be far faster. Against 5 measured rates of silanes' and aluminium alkyls' eliminations at high pressure, the rates were off by a mean factor of 18.1 in ωB97M-V, 19.8 in PBE0-D3(BJ) and 86.0 in r²SCAN-D4. As free-energy barriers, in ωB97M-V, 8 differences between them of over 0.2 eV (0.68 on average) were 29% off, and 100% had the right sign. So ωB97M-V missed our pass mark (tenfold, with differences under 50% off and 85% right in sign). No transition metal's rate was checked, nor the slowing at low pressure. These rates aren't in the simulation.", "Mo(N(CH3)2)4": {"fastest_at_400_°C": "Mo(N(CH3)2)4 → Mo(N(CH3)2)3(CH3N) + CH3", "log10 of a ceiling on the calculated channels' forward rate per second at 200, 300 and 400 °C": {"ωB97M-V": [-1.0, 2.5, 5.1], "PBE0-D3(BJ)": [0.7, 4.1, 6.2], "r²SCAN-D4": [4.8, 6.6, 6.8], "ωB97M(2)": [0.7, 4.1, 6.2]}}, "NH3": {"fastest_at_400_°C": "NH3 → NH2 + H", "log10 of a ceiling on the calculated channels' forward rate per second at 200, 300 and 400 °C": {"ωB97M-V": [-38.2, -29.6, -23.6], "PBE0-D3(BJ)": [-36.8, -28.6, -22.7], "r²SCAN-D4": [-36.3, -28.1, -22.3], "ωB97M(2)": [-38.4, -29.8, -23.8], "CCSD(T)": [-37.9, -29.4, -23.5]}}}}, "simulated_growth": {"about": "Simulated every 25 °C. Growth is the metal's atoms a nm² in the last cycle, and counts from 0.15. It's unlimited, as in chemical vapour deposition, if it's over 30 or if a dose of the precursor by itself still deposits over a quarter as much after 200 to 1,900 s of it, on the shared steps, which lack any traps or routes that this cycle's add. That deposit may then still be changing, by tenfold or more. What one reactant deposits otherwise is named at about that share, and etching is a net loss of the metal. Such rates assume an endless supply of gas. Self-limited growth needn't be saturated, since the cycle may clear the residues that stop a reactant by itself. A window is where growth is self-limited, the metal's share of the deposit is within 9 at.% of the film's, the precursor doesn't go on depositing with its residues, and no foreign solid is named. One is named only if it's favoured at the end of every dose (in unlimited growth, of the precursor's), among the elements and the incomplete set of compounds, nearly all binary, that were calculated. The face also has to hold over one atom a nm² of each of its foreign elements, even if only in whole ligands, so a solid may be favoured within a window too. Of several, the one that gains most for each of its atoms is named, though another may be more stable. All four functionals put every checked deposition from a halide, a carbonyl or RuO4 too far uphill, by about half of its enthalpy's mean size, so a lack of growth, or etching, may be false even where they agree.", "doubt": "The precursor's carbon has no sink in the model's main runs, so any that stays shuts the face, and limits the growth by assumption. A lack of deposition by the precursor alone, or a window's upper end, is therefore no sign that it's stable. In the other limit, if its carbon can also become graphite with no barrier, which may be too easy, the precursor alone first goes on depositing at 225 °C in rev-vdW-DF2. Only bare C atoms and chains become graphite, so any other fragments can jam the face, and delay that by over 100 K. Near or below the simulated amounts of N*, DFT's layers rebuild the face or react, so their saturation is unsure, and a real face may go on reacting.", "rev-vdW-DF2": {"outcomes": {"50 to 250 °C": "no growth of Mo, with solid C favoured", "275 to 500 °C": "no growth of Mo, with solid MoC favoured", "525 to 650 °C": "no growth of Mo, with solid Mo2C favoured"}, "°C": [100, 150, 200, 250, 300, 350, 400], "Mo in a cycle": [0, 0, 0, 0.0053, 0, 0, 0], "Mo from the precursor alone, with no sink for its carbon": [0, 0, 0.0052, 0.016, 0.0051, 0, 0], "Mo from the precursor alone, if its residues can form solids, and its carbon graphite, with no barrier": [0.013, 0.007, 0.056, 0.54, 3.3, 11, 14], "C left in broken ligands by its first dose": [9.5, 8.7, 7.9, 7.2, 7.8, 10, 11], "at_400_°C_where_the_cycles_give_no_growth": {"left_on_each_nm2": {"N*": 6.9, "C2*": 5.8, "Mo*": 0.97}, "most_limiting_step": "CH3NCH2* → CH3NCH2(g), in the dose and purge of Mo(N(CH3)2)4. Its barrier on the bare face is 2.32 eV. Made ten times faster both ways, it raises the growth a few cycles later from 0.0041 to 0.0098, the most of 31 tried that pile up no residue. Over the last 20 of 200 more cycles the mean growth is 0.01 with that haste, and 0.0041 without."}}, "r²SCAN+rVV10": {"outcomes": {"50 to 250 °C": "no growth of Mo, with solid C favoured", "275 to 575 °C": "no growth of Mo, with solid MoC favoured", "600 to 650 °C": "no growth of Mo, with solid Mo2C favoured"}, "°C": [100, 150, 200, 250, 300, 350, 400], "Mo in a cycle": [0, 0, 0, 0.009, 0, 0, 0], "Mo from the precursor alone, with no sink for its carbon": [0, 0, 0, 0, 0.0067, 0, 0], "Mo from the precursor alone, if its residues can form solids, and its carbon graphite, with no barrier": [0.023, 0.0077, 0.015, 0.21, 1.6, 6.7, 12], "C left in broken ligands by its first dose": [8.6, 8.6, 8.4, 7.8, 8.0, 9.1, 11], "at_400_°C_where_the_cycles_give_no_growth": {"left_on_each_nm2": {"N*": 8.2, "C2*": 5.8, "Mo*": 0.56}, "most_limiting_step": "Mo(N(CH3)2)4* → Mo(N(CH3)2)3* + N(CH3)2*, in the dose and purge of Mo(N(CH3)2)4. Its barrier on the bare face is 0.02 eV. Made ten times faster both ways, it raises the growth a few cycles later from 0.0018 to 0.0054, the most of 27 tried that pile up no residue. Over the last 20 of 200 more cycles the mean growth is 0.005 with that haste, and 0.0018 without."}}, "optB88-vdW": {"outcomes": {"50 to 250 °C": "no growth of Mo, with solid C favoured", "275 to 450 °C": "no growth of Mo, with solid MoC favoured", "475 to 650 °C": "no growth of Mo, with solid Mo2C favoured"}, "°C": [100, 150, 200, 250, 300, 350, 400], "Mo in a cycle": [0, 0, 0, 0.0089, 0, 0.0063, 0.015], "Mo from the precursor alone, with no sink for its carbon": [0, 0, 0, 0.028, 0.012, 0, 0], "Mo from the precursor alone, if its residues can form solids, and its carbon graphite, with no barrier": [0.049, 0.044, 0.053, 0.33, 1.7, 9.3, 42], "C left in broken ligands by its first dose": [9.7, 9.0, 8.7, 7.3, 7.7, 9.5, 11], "at_400_°C_where_the_cycles_give_no_growth": {"left_on_each_nm2": {"N*": 7.5, "C2*": 5.8, "Mo*": 1.2}, "most_limiting_step": "CH3NCH2* → CH3NCH2(g), in the dose and purge of Mo(N(CH3)2)4. Its barrier on the bare face is 2.28 eV. Made ten times faster both ways, it raises the growth a few cycles later from 0.015 to 0.044, the most of 32 tried that pile up no residue. Over the last 20 of 200 more cycles the mean growth is 0.044 with that haste, and 0.015 without."}}, "RPBE": {"outcomes": {"50 to 600 °C": "no growth of Mo, with solid Mo2C favoured", "625 to 650 °C": "no growth of Mo"}, "°C": [100, 150, 200, 250, 300, 350, 400], "Mo in a cycle": [0, 0, 0, 0, 0, 0, 0], "Mo from the precursor alone, with no sink for its carbon": [0, 0, 0, 0, 0, 0, 0], "Mo from the precursor alone, if its residues can form solids, and its carbon graphite, with no barrier": [0, 0, 0, 0, 0, 0, 0], "C left in broken ligands by its first dose": [3.7, 2.8, 2.1, 1.5, 1.1, 0.78, 0.59], "at_400_°C_where_the_cycles_give_no_growth": {"left_on_each_nm2": {"N*": 4.0, "C2*": 2.6, "Mo*": 1.9, "C*": 0.31}, "most_limiting_step": "The face is still slowly filling with C, of which the doses remove less than they bring."}}, "rev-vdW-DF2, if every adsorbate crowds every other": {"50 to 75 °C": "no growth of Mo, with solid C favoured", "100 to 150 °C": "no growth of Mo, with solid MoN favoured", "175 to 200 °C": "no growth of Mo, with solid MoN favoured; the precursor by itself deposits more if its residues can form MoC", "225 °C": "no growth of Mo, with solid MoC favoured; the precursor by itself deposits more if its residues can form MoC", "250 to 275 °C": "self-limited growth, with solid MoC favoured; the precursor by itself deposits more if its residues can form MoC", "300 to 600 °C": "no growth of Mo, with solid MoC favoured; the precursor by itself deposits more if its residues can form MoC", "625 to 650 °C": "no growth of Mo, with solid Mo2C favoured; the precursor by itself deposits more if its residues can form MoC"}}, "one_simulated_cycle": {"about": "Cycle 12 of rev-vdW-DF2's simulation at 400 °C, on each nm². Only the largest amounts are given.", "doses": [{"dose": "Mo(N(CH3)2)4", "gases_given_off_less_taken_up": {"N2(g)": 0.13, "CH3NCH2(g)": 0.015, "H2(g)": 0.01}, "left_after_its_purge": {"N*": 6.7, "C2*": 5.8, "Mo*": 0.97}}, {"dose": "NH3", "gases_given_off_less_taken_up": {"H2(g)": 13000, "NH3(g)": -8600, "N2(g)": 4300}, "left_after_its_purge": {"N*": 6.9, "C2*": 5.8, "Mo*": 0.97}}]}, "simulated_window_up_to_400_°C": {"rev-vdW-DF2": "none", "r²SCAN+rVV10": "none", "optB88-vdW": "none", "RPBE": "none", "agreement": "No functional has one.", "rev-vdW-DF2, if every adsorbate crowds every other": "none", "rev-vdW-DF2, if the steps whose tops weren't found have no barrier": "none"}}